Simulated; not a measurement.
{"series": "dissociative adsorption, as the crystal changes (reaction: SiHCl₃(g) → SiHCl₂* + Cl*; face: (001)-2×1; cover of the other sites: H; strain: that of growth on Si; at the two atoms of one dimer (bare Ge and bare Ge))", "what_changes": "the crystal", "about": "These values are gathered from the members' own records, and the series may have further members that aren't given here. A pair of members is compared in the methods that have both. The methods disagree on it if two put it in opposite orders, each by more than any stated margin, and it's otherwise too close to tell if one is within that margin. Signs are counted likewise. A percentage is null where the mean size is within the margin. Agreement between methods doesn't show that they're right.", "quantities": [{"quantity": "the barrier from the lowest earlier minimum on the surface to the saddle, in eV", "methods_and_checks": [{"for": ["Si"], "about": "Plane-wave PAW DFT on slabs in the DFT code, with no zero-point terms. A learned potential proposed the structures, r²SCAN+rVV10 converged them, and any other method is a single point on those. This sort of step missed our check against measurements. Against 3 measured activation energies of hydrides' and HCl's sticking on Si(001) and Ge(001), with zero-point terms added and the lowest of our mechanisms for each, r²SCAN+rVV10 was off by 0.33 eV on average (98% of their mean size), and too low in each. On the same structures the error was 0.26 eV (77%) in HSE06-D3(BJ), 0.21 eV (62%) in rev-vdW-DF2, 0.19 eV (57%) in RPBE. An apparent activation energy of sticking is only a rough measure of the saddle's energy from the gas. RPBE has no dispersion term, so can put a state that dispersion binds, as it does a large adsorbed molecule, far too high. The methods' agreement is therefore also counted without it."}, {"for": ["Si₀.₅Ge₀.₅", "Si₀.₇₅Ge₀.₂₅"], "about": "Plane-wave PAW DFT on slabs in the DFT code, with no zero-point terms. A learned potential proposed the structures, r²SCAN+rVV10 converged them, and any other method is a single point on those. This sort of step missed our check against measurements. Against 3 measured activation energies of hydrides' and HCl's sticking on Si(001) and Ge(001), with zero-point terms added and the lowest of our mechanisms for each, r²SCAN+rVV10 was off by 0.33 eV on average (98% of their mean size), and too low in each. On the same structures the error was 0.26 eV (77%) in HSE06-D3(BJ), 0.21 eV (62%) in rev-vdW-DF2, 0.19 eV (57%) in RPBE. An apparent activation energy of sticking is only a rough measure of the saddle's energy from the gas. RPBE has no dispersion term, so can put a state that dispersion binds, as it does a large adsorbed molecule, far too high. The methods' agreement is therefore also counted without it. A value “on a cluster” is a hybrid's on the slab, corrected to the named method on a cluster that is cut from it, and so isn't independent of that hybrid's."}], "members": [{"member": "Si", "r²SCAN+rVV10": 0.36, "HSE06-D3(BJ)": 0.36, "rev-vdW-DF2": 0.41, "RPBE": 0.5, "ωB97M-V": 0.46}, {"member": "Si₀.₅Ge₀.₅", "r²SCAN+rVV10": 0.45, "HSE06-D3(BJ)": 0.49, "rev-vdW-DF2": 0.53, "RPBE": 0.48, "ωB97M-V on a cluster": 0.59}, {"member": "Si₀.₇₅Ge₀.₂₅", "r²SCAN+rVV10": 0.39, "HSE06-D3(BJ)": 0.39, "rev-vdW-DF2": 0.46, "RPBE": 0.55, "ωB97M-V on a cluster": 0.5}], "agreement": {"margin": 0.03, "all methods but RPBE and ωB97M-V on a cluster": {"on_each_member's_sign": {"agree": 3, "disagree": 0}, "on_each_pair's_order": {"agree": 2, "disagree": 0, "too_close_to_tell": 1}}, "all methods": {"on_each_member's_sign": {"agree": 3, "disagree": 0}, "on_each_pair's_order": {"agree": 0, "disagree": 1, "too_close_to_tell": 2}}, "HSE06-D3(BJ) against r²SCAN+rVV10": {"on_each_member's_sign": {"agree": 3, "disagree": 0}, "on_each_pair's_order": {"agree": 2, "disagree": 0, "too_close_to_tell": 1}, "mean_difference": 0.0133, "mean_absolute_difference_as_percent_of_the_mean_size": 3.3, "mean_absolute_difference_in_changes_between_members_as_percent_of_their_mean_size": 44.4}, "rev-vdW-DF2 against r²SCAN+rVV10": {"on_each_member's_sign": {"agree": 3, "disagree": 0}, "on_each_pair's_order": {"agree": 2, "disagree": 0, "too_close_to_tell": 1}, "mean_difference": 0.0667, "mean_absolute_difference_as_percent_of_the_mean_size": 16.7, "mean_absolute_difference_in_changes_between_members_as_percent_of_their_mean_size": 33.3}, "RPBE against r²SCAN+rVV10": {"on_each_member's_sign": {"agree": 3, "disagree": 0}, "on_each_pair's_order": {"agree": 0, "disagree": 1, "too_close_to_tell": 2}, "mean_difference": 0.11, "mean_absolute_difference_as_percent_of_the_mean_size": 27.5, "mean_absolute_difference_in_changes_between_members_as_percent_of_their_mean_size": 144.4}, "ωB97M-V on a cluster against r²SCAN+rVV10": {"on_each_member's_sign": {"agree": 2, "disagree": 0}, "on_each_pair's_order": {"agree": 1, "disagree": 0}, "mean_difference": 0.125, "mean_absolute_difference_as_percent_of_the_mean_size": 29.8, "mean_absolute_difference_in_changes_between_members_as_percent_of_their_mean_size": 50.0}}}, {"quantity": "the largest rise on the whole way from the reactants to the products, any desorption included, in eV", "methods_and_checks": [{"for": ["Si"], "about": "Plane-wave PAW DFT on slabs in the DFT code, with no zero-point terms. A learned potential proposed the structures, r²SCAN+rVV10 converged them, and any other method is a single point on those. This sort of step missed our check against measurements. Against 3 measured activation energies of hydrides' and HCl's sticking on Si(001) and Ge(001), with zero-point terms added and the lowest of our mechanisms for each, r²SCAN+rVV10 was off by 0.33 eV on average (98% of their mean size), and too low in each. On the same structures the error was 0.26 eV (77%) in HSE06-D3(BJ), 0.21 eV (62%) in rev-vdW-DF2, 0.19 eV (57%) in RPBE. An apparent activation energy of sticking is only a rough measure of the saddle's energy from the gas. RPBE has no dispersion term, so can put a state that dispersion binds, as it does a large adsorbed molecule, far too high. The methods' agreement is therefore also counted without it."}, {"for": ["Si₀.₅Ge₀.₅", "Si₀.₇₅Ge₀.₂₅"], "about": "Plane-wave PAW DFT on slabs in the DFT code, with no zero-point terms. A learned potential proposed the structures, r²SCAN+rVV10 converged them, and any other method is a single point on those. This sort of step missed our check against measurements. Against 3 measured activation energies of hydrides' and HCl's sticking on Si(001) and Ge(001), with zero-point terms added and the lowest of our mechanisms for each, r²SCAN+rVV10 was off by 0.33 eV on average (98% of their mean size), and too low in each. On the same structures the error was 0.26 eV (77%) in HSE06-D3(BJ), 0.21 eV (62%) in rev-vdW-DF2, 0.19 eV (57%) in RPBE. An apparent activation energy of sticking is only a rough measure of the saddle's energy from the gas. RPBE has no dispersion term, so can put a state that dispersion binds, as it does a large adsorbed molecule, far too high. The methods' agreement is therefore also counted without it. A value “on a cluster” is a hybrid's on the slab, corrected to the named method on a cluster that is cut from it, and so isn't independent of that hybrid's."}], "members": [{"member": "Si", "r²SCAN+rVV10": 0.36, "HSE06-D3(BJ)": 0.36, "rev-vdW-DF2": 0.41, "RPBE": 0.65, "ωB97M-V": 0.46}, {"member": "Si₀.₅Ge₀.₅", "r²SCAN+rVV10": 0.45, "HSE06-D3(BJ)": 0.49, "rev-vdW-DF2": 0.53, "RPBE": 0.75, "ωB97M-V on a cluster": 0.59}, {"member": "Si₀.₇₅Ge₀.₂₅", "r²SCAN+rVV10": 0.39, "HSE06-D3(BJ)": 0.39, "rev-vdW-DF2": 0.46, "RPBE": 0.7, "ωB97M-V on a cluster": 0.5}], "agreement": {"margin": 0.03, "all methods but RPBE and ωB97M-V on a cluster": {"on_each_member's_sign": {"agree": 3, "disagree": 0}, "on_each_pair's_order": {"agree": 2, "disagree": 0, "too_close_to_tell": 1}}, "all methods": {"on_each_member's_sign": {"agree": 3, "disagree": 0}, "on_each_pair's_order": {"agree": 2, "disagree": 0, "too_close_to_tell": 1}}, "HSE06-D3(BJ) against r²SCAN+rVV10": {"on_each_member's_sign": {"agree": 3, "disagree": 0}, "on_each_pair's_order": {"agree": 2, "disagree": 0, "too_close_to_tell": 1}, "mean_difference": 0.0133, "mean_absolute_difference_as_percent_of_the_mean_size": 3.3, "mean_absolute_difference_in_changes_between_members_as_percent_of_their_mean_size": 44.4}, "rev-vdW-DF2 against r²SCAN+rVV10": {"on_each_member's_sign": {"agree": 3, "disagree": 0}, "on_each_pair's_order": {"agree": 2, "disagree": 0, "too_close_to_tell": 1}, "mean_difference": 0.0667, "mean_absolute_difference_as_percent_of_the_mean_size": 16.7, "mean_absolute_difference_in_changes_between_members_as_percent_of_their_mean_size": 33.3}, "RPBE against r²SCAN+rVV10": {"on_each_member's_sign": {"agree": 3, "disagree": 0}, "on_each_pair's_order": {"agree": 2, "disagree": 0, "too_close_to_tell": 1}, "mean_difference": 0.3, "mean_absolute_difference_as_percent_of_the_mean_size": 75.0, "mean_absolute_difference_in_changes_between_members_as_percent_of_their_mean_size": 22.2}, "ωB97M-V on a cluster against r²SCAN+rVV10": {"on_each_member's_sign": {"agree": 2, "disagree": 0}, "on_each_pair's_order": {"agree": 1, "disagree": 0}, "mean_difference": 0.125, "mean_absolute_difference_as_percent_of_the_mean_size": 29.8, "mean_absolute_difference_in_changes_between_members_as_percent_of_their_mean_size": 50.0}}}, {"quantity": "the saddle's energy from the gas, in eV", "methods_and_checks": [{"for": ["Si"], "about": "Plane-wave PAW DFT on slabs in the DFT code, with no zero-point terms. A learned potential proposed the structures, r²SCAN+rVV10 converged them, and any other method is a single point on those. This sort of step missed our check against measurements. Against 3 measured activation energies of hydrides' and HCl's sticking on Si(001) and Ge(001), with zero-point terms added and the lowest of our mechanisms for each, r²SCAN+rVV10 was off by 0.33 eV on average (98% of their mean size), and too low in each. On the same structures the error was 0.26 eV (77%) in HSE06-D3(BJ), 0.21 eV (62%) in rev-vdW-DF2, 0.19 eV (57%) in RPBE. An apparent activation energy of sticking is only a rough measure of the saddle's energy from the gas. RPBE has no dispersion term, so can put a state that dispersion binds, as it does a large adsorbed molecule, far too high. The methods' agreement is therefore also counted without it."}, {"for": ["Si₀.₅Ge₀.₅", "Si₀.₇₅Ge₀.₂₅"], "about": "Plane-wave PAW DFT on slabs in the DFT code, with no zero-point terms. A learned potential proposed the structures, r²SCAN+rVV10 converged them, and any other method is a single point on those. This sort of step missed our check against measurements. Against 3 measured activation energies of hydrides' and HCl's sticking on Si(001) and Ge(001), with zero-point terms added and the lowest of our mechanisms for each, r²SCAN+rVV10 was off by 0.33 eV on average (98% of their mean size), and too low in each. On the same structures the error was 0.26 eV (77%) in HSE06-D3(BJ), 0.21 eV (62%) in rev-vdW-DF2, 0.19 eV (57%) in RPBE. An apparent activation energy of sticking is only a rough measure of the saddle's energy from the gas. RPBE has no dispersion term, so can put a state that dispersion binds, as it does a large adsorbed molecule, far too high. The methods' agreement is therefore also counted without it. A value “on a cluster” is a hybrid's on the slab, corrected to the named method on a cluster that is cut from it, and so isn't independent of that hybrid's."}], "members": [{"member": "Si", "r²SCAN+rVV10": -0.04, "HSE06-D3(BJ)": -0.18, "rev-vdW-DF2": 0.02, "RPBE": 0.65, "ωB97M-V": -0.06}, {"member": "Si₀.₅Ge₀.₅", "r²SCAN+rVV10": 0.01, "HSE06-D3(BJ)": -0.12, "rev-vdW-DF2": 0.11, "RPBE": 0.75, "ωB97M-V on a cluster": 0.0}, {"member": "Si₀.₇₅Ge₀.₂₅", "r²SCAN+rVV10": -0.01, "HSE06-D3(BJ)": -0.15, "rev-vdW-DF2": 0.07, "RPBE": 0.7, "ωB97M-V on a cluster": -0.03}], "agreement": {"margin": 0.03, "all methods but RPBE and ωB97M-V on a cluster": {"on_each_member's_sign": {"agree": 0, "disagree": 2, "too_close_to_tell": 1}, "on_each_pair's_order": {"agree": 1, "disagree": 0, "too_close_to_tell": 2}}, "all methods": {"on_each_member's_sign": {"agree": 0, "disagree": 3}, "on_each_pair's_order": {"agree": 1, "disagree": 0, "too_close_to_tell": 2}}, "HSE06-D3(BJ) against r²SCAN+rVV10": {"on_each_member's_sign": {"agree": 1, "disagree": 0, "too_close_to_tell": 2}, "on_each_pair's_order": {"agree": 1, "disagree": 0, "too_close_to_tell": 2}, "mean_difference": -0.137, "mean_absolute_difference_as_percent_of_the_mean_size": null, "mean_absolute_difference_in_changes_between_members_as_percent_of_their_mean_size": 20.0}, "rev-vdW-DF2 against r²SCAN+rVV10": {"on_each_member's_sign": {"agree": 0, "disagree": 0, "too_close_to_tell": 3}, "on_each_pair's_order": {"agree": 1, "disagree": 0, "too_close_to_tell": 2}, "mean_difference": 0.08, "mean_absolute_difference_as_percent_of_the_mean_size": null, "mean_absolute_difference_in_changes_between_members_as_percent_of_their_mean_size": 80.0}, "RPBE against r²SCAN+rVV10": {"on_each_member's_sign": {"agree": 0, "disagree": 1, "too_close_to_tell": 2}, "on_each_pair's_order": {"agree": 1, "disagree": 0, "too_close_to_tell": 2}, "mean_difference": 0.713, "mean_absolute_difference_as_percent_of_the_mean_size": null, "mean_absolute_difference_in_changes_between_members_as_percent_of_their_mean_size": 100.0}, "ωB97M-V on a cluster against r²SCAN+rVV10": {"on_each_member's_sign": {"agree": 0, "disagree": 0, "too_close_to_tell": 2}, "on_each_pair's_order": {"agree": 0, "disagree": 0, "too_close_to_tell": 1}, "mean_difference": -0.015, "mean_absolute_difference_as_percent_of_the_mean_size": null, "mean_absolute_difference_in_changes_between_members_as_percent_of_their_mean_size": null}}}, {"quantity": "the adsorption energy, in eV", "methods_and_checks": [{"for": ["Si"], "about": "Plane-wave PAW DFT on slabs in the DFT code, with no zero-point terms. A learned potential proposed the structures, r²SCAN+rVV10 converged them, and any other method is a single point on those. This sort of step missed our check against measurements. Against 3 measured activation energies of hydrides' and HCl's sticking on Si(001) and Ge(001), with zero-point terms added and the lowest of our mechanisms for each, r²SCAN+rVV10 was off by 0.33 eV on average (98% of their mean size), and too low in each. On the same structures the error was 0.26 eV (77%) in HSE06-D3(BJ), 0.21 eV (62%) in rev-vdW-DF2, 0.19 eV (57%) in RPBE. An apparent activation energy of sticking is only a rough measure of the saddle's energy from the gas. RPBE has no dispersion term, so can put a state that dispersion binds, as it does a large adsorbed molecule, far too high. The methods' agreement is therefore also counted without it."}, {"for": ["Si₀.₅Ge₀.₅", "Si₀.₇₅Ge₀.₂₅"], "about": "Plane-wave PAW DFT on slabs in the DFT code, with no zero-point terms. A learned potential proposed the structures, r²SCAN+rVV10 converged them, and any other method is a single point on those. This sort of step missed our check against measurements. Against 3 measured activation energies of hydrides' and HCl's sticking on Si(001) and Ge(001), with zero-point terms added and the lowest of our mechanisms for each, r²SCAN+rVV10 was off by 0.33 eV on average (98% of their mean size), and too low in each. On the same structures the error was 0.26 eV (77%) in HSE06-D3(BJ), 0.21 eV (62%) in rev-vdW-DF2, 0.19 eV (57%) in RPBE. An apparent activation energy of sticking is only a rough measure of the saddle's energy from the gas. RPBE has no dispersion term, so can put a state that dispersion binds, as it does a large adsorbed molecule, far too high. The methods' agreement is therefore also counted without it. A value “on a cluster” is a hybrid's on the slab, corrected to the named method on a cluster that is cut from it, and so isn't independent of that hybrid's."}], "members": [{"member": "Si", "r²SCAN+rVV10": -0.4, "HSE06-D3(BJ)": -0.54, "rev-vdW-DF2": -0.39, "RPBE": 0.15, "ωB97M-V": -0.52}, {"member": "Si₀.₅Ge₀.₅", "r²SCAN+rVV10": -0.44, "HSE06-D3(BJ)": -0.62, "rev-vdW-DF2": -0.42, "RPBE": 0.27, "ωB97M-V on a cluster": -0.59}, {"member": "Si₀.₇₅Ge₀.₂₅", "r²SCAN+rVV10": -0.4, "HSE06-D3(BJ)": -0.54, "rev-vdW-DF2": -0.39, "RPBE": 0.15, "ωB97M-V on a cluster": -0.54}], "agreement": {"margin": 0.03, "all methods but RPBE and ωB97M-V on a cluster": {"on_each_member's_sign": {"agree": 3, "disagree": 0}, "on_each_pair's_order": {"agree": 0, "disagree": 0, "too_close_to_tell": 3}}, "all methods": {"on_each_member's_sign": {"agree": 0, "disagree": 3}, "on_each_pair's_order": {"agree": 0, "disagree": 2, "too_close_to_tell": 1}}, "HSE06-D3(BJ) against r²SCAN+rVV10": {"on_each_member's_sign": {"agree": 3, "disagree": 0}, "on_each_pair's_order": {"agree": 2, "disagree": 0, "too_close_to_tell": 1}, "mean_difference": -0.153, "mean_absolute_difference_as_percent_of_the_mean_size": 37.1, "mean_absolute_difference_in_changes_between_members_as_percent_of_their_mean_size": null}, "rev-vdW-DF2 against r²SCAN+rVV10": {"on_each_member's_sign": {"agree": 3, "disagree": 0}, "on_each_pair's_order": {"agree": 0, "disagree": 0, "too_close_to_tell": 3}, "mean_difference": 0.0133, "mean_absolute_difference_as_percent_of_the_mean_size": 3.2, "mean_absolute_difference_in_changes_between_members_as_percent_of_their_mean_size": null}, "RPBE against r²SCAN+rVV10": {"on_each_member's_sign": {"agree": 0, "disagree": 3}, "on_each_pair's_order": {"agree": 0, "disagree": 2, "too_close_to_tell": 1}, "mean_difference": 0.603, "mean_absolute_difference_as_percent_of_the_mean_size": 146.0, "mean_absolute_difference_in_changes_between_members_as_percent_of_their_mean_size": null}, "ωB97M-V on a cluster against r²SCAN+rVV10": {"on_each_member's_sign": {"agree": 2, "disagree": 0}, "on_each_pair's_order": {"agree": 1, "disagree": 0}, "mean_difference": -0.145, "mean_absolute_difference_as_percent_of_the_mean_size": 34.5, "mean_absolute_difference_in_changes_between_members_as_percent_of_their_mean_size": 25.0}}}, {"quantity": "the reaction energy, in eV", "methods_and_checks": [{"for": ["Si"], "about": "Plane-wave PAW DFT on slabs in the DFT code, with no zero-point terms. A learned potential proposed the structures, r²SCAN+rVV10 converged them, and any other method is a single point on those. This sort of step missed our check against measurements. Against 3 measured activation energies of hydrides' and HCl's sticking on Si(001) and Ge(001), with zero-point terms added and the lowest of our mechanisms for each, r²SCAN+rVV10 was off by 0.33 eV on average (98% of their mean size), and too low in each. On the same structures the error was 0.26 eV (77%) in HSE06-D3(BJ), 0.21 eV (62%) in rev-vdW-DF2, 0.19 eV (57%) in RPBE. An apparent activation energy of sticking is only a rough measure of the saddle's energy from the gas. RPBE has no dispersion term, so can put a state that dispersion binds, as it does a large adsorbed molecule, far too high. The methods' agreement is therefore also counted without it."}, {"for": ["Si₀.₅Ge₀.₅", "Si₀.₇₅Ge₀.₂₅"], "about": "Plane-wave PAW DFT on slabs in the DFT code, with no zero-point terms. A learned potential proposed the structures, r²SCAN+rVV10 converged them, and any other method is a single point on those. This sort of step missed our check against measurements. Against 3 measured activation energies of hydrides' and HCl's sticking on Si(001) and Ge(001), with zero-point terms added and the lowest of our mechanisms for each, r²SCAN+rVV10 was off by 0.33 eV on average (98% of their mean size), and too low in each. On the same structures the error was 0.26 eV (77%) in HSE06-D3(BJ), 0.21 eV (62%) in rev-vdW-DF2, 0.19 eV (57%) in RPBE. An apparent activation energy of sticking is only a rough measure of the saddle's energy from the gas. RPBE has no dispersion term, so can put a state that dispersion binds, as it does a large adsorbed molecule, far too high. The methods' agreement is therefore also counted without it. A value “on a cluster” is a hybrid's on the slab, corrected to the named method on a cluster that is cut from it, and so isn't independent of that hybrid's."}], "members": [{"member": "Si", "r²SCAN+rVV10": -1.77, "HSE06-D3(BJ)": -2.02, "rev-vdW-DF2": -1.55, "RPBE": -0.74, "ωB97M-V": -1.94}, {"member": "Si₀.₅Ge₀.₅", "note": "In RPBE another of its products lies lower.", "r²SCAN+rVV10": -1.7, "HSE06-D3(BJ)": -1.94, "rev-vdW-DF2": -1.4, "RPBE": -0.6}, {"member": "Si₀.₇₅Ge₀.₂₅", "r²SCAN+rVV10": -1.75, "HSE06-D3(BJ)": -2.0, "rev-vdW-DF2": -1.49, "RPBE": -0.67}], "agreement": {"margin": 0.03, "all methods but RPBE": {"on_each_member's_sign": {"agree": 3, "disagree": 0}, "on_each_pair's_order": {"agree": 2, "disagree": 0, "too_close_to_tell": 1}}, "all methods": {"on_each_member's_sign": {"agree": 3, "disagree": 0}, "on_each_pair's_order": {"agree": 2, "disagree": 0, "too_close_to_tell": 1}}, "HSE06-D3(BJ) against r²SCAN+rVV10": {"on_each_member's_sign": {"agree": 3, "disagree": 0}, "on_each_pair's_order": {"agree": 2, "disagree": 0, "too_close_to_tell": 1}, "mean_difference": -0.247, "mean_absolute_difference_as_percent_of_the_mean_size": 14.2, "mean_absolute_difference_in_changes_between_members_as_percent_of_their_mean_size": 14.3}, "rev-vdW-DF2 against r²SCAN+rVV10": {"on_each_member's_sign": {"agree": 3, "disagree": 0}, "on_each_pair's_order": {"agree": 2, "disagree": 0, "too_close_to_tell": 1}, "mean_difference": 0.26, "mean_absolute_difference_as_percent_of_the_mean_size": 14.9, "mean_absolute_difference_in_changes_between_members_as_percent_of_their_mean_size": 114.3}, "RPBE against r²SCAN+rVV10": {"on_each_member's_sign": {"agree": 3, "disagree": 0}, "on_each_pair's_order": {"agree": 2, "disagree": 0, "too_close_to_tell": 1}, "mean_difference": 1.07, "mean_absolute_difference_as_percent_of_the_mean_size": 61.5, "mean_absolute_difference_in_changes_between_members_as_percent_of_their_mean_size": 100.0}}}]}